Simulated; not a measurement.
{"formula": "TiTa2C3", "space_group": "Immm", "property": "optical response and colour of a metal", "method": {"name": "r²SCAN", "program": "dft", "known_error": "In our tests on 21 metals, its reflectance near 633 nm missed the measured one by 4 percentage points in the median, but by 19 to 28 in copper, TiN and AuAl₂, and in an earlier test by 38 in VN."}, "notes": ["The spectrum is that of independent particles, without local fields or spin–orbit coupling. The free electrons' damping isn't calculated, but taken as 0.1 eV. The transitions between bands are smeared by 0.1 eV, and their lifetimes, which would smooth peaks and dips, are left out.", "A reflectance is a flat surface's at normal incidence, and the colour is that of its mirror reflection in daylight. They and ε are means over polarisations. The film is free-standing and has that mean ε, and the sunlight is AM1.5G. The sphere is far smaller than the wavelength, and a value for a range is a mean over photon energy. The dip is the lowest clear local minimum from 390 to 750 nm, and its place is only rough.", "The lowest plasmon is taken as the first energy at which ε₁ rises through zero with an ε₂ under 2, or under 5 if that zero is sharp. The strongest peak of energy loss can lie far higher. Over 8 eV ε₁ often grazes zero, so the plasmon can be many eV wide, and another zero could have counted. Its energy hasn't been tested against measurement."], "values": {"unscreened_plasma_energy_of_free_electrons_eV": 6.77, "least_unscreened_plasma_energy_over_polarisations_eV": 6.33, "polarisation_of_plasmon_and_onset": "along b", "lowest_plasmon_eV": 10.74, "interband_onset_eV": null, "reflectance_percent": {"450 nm": 31, "550 nm": 32, "633 nm": 43, "650 nm": 45}, "permittivity_at_633_nm": {"ε1": -1.3, "ε2": 8.4}, "dip_in_reflectance": {"wavelength_nm": 490, "reflectance_percent": 30}, "interband_ε2": {"0.5 eV": 35, "0.75 eV": 15, "1 eV": 9.7, "1.25 eV": 8.1, "1.5 eV": 8.0, "2 eV": 7.6, "3 eV": 8.0, "5 eV": 11}, "plasmonic_quality_−ε1/ε2_at_633_nm": 0.16, "colour_CIELAB": {"L*": 65, "a*": 8, "b*": 4, "C*": 9}, "sunlight_absorbed_by_an_opaque_piece_percent": 42, "daylight_through_a_10_nm_film_percent": 49, "width_of_hyperbolic_range_eV": 0.0, "absorption_of_a_small_sphere_in_water_um2_per_um3": {"400 to 700 nm": 18, "700 to 1350 nm": 8.7}, "mean_interband_ε2_from_800_to_2500_nm": 13}, "structure": {"cell": {"a": 3.129, "b": 4.416, "c": 9.382}, "sites": [["Ti", "2a", 0, 0, 0], ["Ta", "4i", 0, 0, 0.3353], ["C", "2d", 0.5, 0, 0.5], ["C", "4j", 0.5, 0, 0.1646]], "relaxed_in": "r²SCAN", "starting_structure": "a calculated one from the Alexandria database"}, "ground_state": {"method": "r²SCAN", "program": "dft", "energy_above_hull_meV_per_atom": 0, "magnetic_order": "none"}, "notes_on_the_results": {"notes": ["The free electrons' plasma energy is 6.77 eV (6.9 along a, 7.1 along b and 6.3 along c). The plasmon is given for light polarised along b, where the crystal conducts best. That polarisation's ε₁ first rises through zero at 2.08 eV, but with an ε₂ of 7.8 that is too damped to count as a plasmon. The lowest zero that is sharp, or has little loss, is the plasmon at 10.74 eV.", "Up to 8 eV, the mean ε₂ of the transitions between bands has a local peak of 19 at 4.0 eV. For light polarised along b, the ε₂ of the transitions between bands is already over 1 at 0.3 eV, the lowest energy that is looked at, so no onset is given. A clear window, in which it stays under 1 just above the plasmon, is looked for only where the plasmon lies under 5 eV.", "Between 0.5 and 5 eV, a small sphere of it in water absorbs with its most prominent peak at 2.04 eV, where its cross-section for each volume is 24 μm² per μm³ and ε is −0.55 + 7.9i. By 5 eV that cross-section has risen further, to 40. The sphere's plasmon needs ε₁ near −3.5 and a small ε₂.", "From 6.34 eV to 6.67 eV, ε₁ is negative for one polarisation and positive for another. But to count as hyperbolic it has to be larger in size than ε₂ in both, and no such range is 0.05 eV wide. Within that stretch it comes nearest at 6.55 eV, where ε is −0.53 + 10i along a, 0.77 + 10i along b and −0.71 + 9.8i along c."]}, "run_times": {"this_property": ["r²SCAN single point with independent-particle optics (6 atoms, 960 k-points, 38 empty bands): 7.8 min on 4 vCPUs (AMD EPYC)."]}}